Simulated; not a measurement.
{"material": "Cr(110) on BaO-ended BaTiO₃(001) (cubic perovskite structure)", "family": "metal films on oxides and halides", "design": {"metal": "Cr(110)", "substrate": "BaTiO3(001):BaO"}, "interface": "Cr(110) on BaO-ended BaTiO₃(001) (cubic perovskite structure)", "metal_structure": "bcc", "model": "A clean film on a clean face, at 0 K. It is strained to a common cell with at least six of its atoms to a layer, and never to a smaller one or a multiple of that, even where the two lattices match, so it usually meets the face at many different sites. The work of adhesion is the work to part them, or twice the metal's surface energy if that is less. The contact angle follows from it by the Young–Dupré equation.", "method": "r²SCAN+rVV10 with PAW at 450 eV, in our DFT code. The learned potential PET-MAD searched for the face's reconstruction and the film's placing, and DFT relaxed the lowest that it found, with the ceramic's lower half held and the film's outer layers rigid. There is no dipole correction. Each material's crystal and surface energy, and an insulator's band edges, were calculated once beforehand, and aren't among this design's timed runs.", "check_against_measurements": {"summary": "The work of adhesion was compared with published wetting, mostly read at second hand (Harding 1970, Ogino 1973, Li 1992, Gladkikh 2015, and others). Nearly all is of liquid drops, whose works were divided by 0.78, the median ratio of the liquids' measured tensions to the calculated surface energies. On 46 pairs, changes were 0.73 J/m² off, against 0.84 for predicting none, but changes of substrate alone were no better than predicting none, and Fe, Co and Ni on silica came out about 1 J/m² too low. So the least change is supported only for a change of metal. A single contact angle, fitted to all pairs, does better, at 0.60. Pairs that reacted in the laboratory were left out, though some are allowed here, such as Ti on MgO. The angle was not scored, and the height and the barrier are unchecked. Three pairs that were found later, on Y₂O₃ and BaTiO₃, were missed by 0.4 to 0.6 J/m², and leave those figures nearly as they are. Only 16 of the listed crystals were compared, so the rest are unchecked, as are films of Sb, Bi and compounds.", "properties": {"work of adhesion": {"bar": "missed, with an error in a change of 0.73 J/m² where at most 0.45 was allowed, and 73% of signs right where 80% were needed", "least_change_taken_as_resolved": "0.8 J/m²"}}, "failed": {"a work of adhesion's change between two substrates": "an error in a change of 0.68 J/m², against a bar of 0.45 and 0.60 for predicting no change"}}, "warnings": ["A barrier below about 1 eV may be no barrier at all, since r²SCAN's Fermi level stops near its own conduction edge, which lies up to 0.8 eV below HSE06's.", "This method makes chromium far too magnetic, with 2.4 to 2.8 μB inside test films and a lattice constant of 2.945 Å in our DFT code, and 2.7 μB and 2.950 Å for the crystal in VASP, against a measured 0.62 μB and 2.884 Å (as quoted by Harris-Lee et al. 2021, arXiv:2103.02532). Held nonmagnetic, in cells of other strains, its surface energy was a quarter higher, and its work to part about 0.1 J/m² higher on three oxides and 1.0 higher on one nitride. So its values needn't be real chromium's.", "The pair was screened for reactions by a potential with no spin, which can miss this metal's.", "There is no Hubbard U, and no spin unless the metal is a magnet, so electrons that pass to the oxide's cations are poorly described."], "caution": "Some of these results are doubtful; see the notes after them.", "work_of_adhesion_J_per_m2": 0.98, "work_to_part_J_per_m2": 0.98, "work_to_part_before_sides_relax_J_per_m2": 1.74, "work_to_part_by_PET_MAD_J_per_m2": 0.81, "given_back_as_sides_relax_J_per_m2": {"film": 0.27, "ceramic": 0.49}, "contact_angle_degrees": 134, "metal_surface_energy_J_per_m2": 3.13, "ceramic_surface_energy_mean_of_both_faces_J_per_m2": 1.28, "first_layer_above_highest_ceramic_atom_angstrom": 2.58, "first_layer_to_nearest_ceramic_atom": {"Cr–Ba": {"least_angstrom": 3.45, "mean_angstrom": 3.72, "film_atoms": 8, "film_atoms_near_the_least": 6, "near_means_within_angstrom": 0.35}, "Cr–O": {"least_angstrom": 1.77, "mean_angstrom": 3.5, "film_atoms": 8, "film_atoms_near_the_least": 1, "near_means_within_angstrom": 0.35}, "Cr–Ti": {"least_angstrom": 4.72, "mean_angstrom": 5.56, "film_atoms": 8, "film_atoms_near_the_least": 1, "near_means_within_angstrom": 0.35}}, "in_the_top_angstrom_of_a_cell_of_the_bare_face": "1 O and 1 Ba", "area_angstrom2": 47.6, "film_principal_strains": [0.0142, -0.0438], "angle_as_laid_between_film_shortest_in_plane_bond_and_face_shortest_repeat_degrees": 11.3, "k_mesh": [5, 3, 1], "electron_barrier_with_HSE06_edges_eV": 0.5, "ceramic_HSE06_gap_on_its_mesh_eV": 3.25, "barrier_range_over_the_middle_atoms_eV": 1.21, "barrier_definition": "The bulk's HSE06 conduction edge, lined up on the electrostatic potential at the slab's middle atoms, less the slab's r²SCAN+rVV10 Fermi level. The range is the span of those atoms' line-ups. That span is between single sites of a thin, relaxed slab, and isn't the mean's error. In 173 test designs the innermost atoms alone moved the mean by at most about 0.25 eV.", "bulk_HSE06_and_r2SCAN_edges_seconds_on_16_CPUs": 14, "structure_relaxed_by_PET_MAD": {"cell_angstrom": [[3.982, 3.982, 0.0], [-7.965, 3.982, 0.0], [0.0, 0.0, 30.357]], "elements": ["Ba", "Ba", "Ba", "O", "O", "O", "Ti", "Ti", "Ti", "O", "O", "O", "O", "O", "O", "Ba", "Ba", "Ba", "O", "O", "O", "Ti", "Ti", "Ti", "O", "O", "O", "O", "O", "O", "Ba", "Ba", "Ba", "O", "O", "O", "Ti", "Ti", "Ti", "O", "O", "O", "O", "O", "O", "Cr", "Cr", "Cr", "Cr", "Cr", "Cr", "Cr", "Cr", "Cr", "Cr", "Cr", "Cr", "Cr", "Cr", "Cr", "Cr", "Cr", "Cr", "Cr", "Cr", "Cr", "Cr", "Cr", "Cr", "Cr", "Cr", "Cr", "Cr", "Cr", "Cr", "Cr", "Cr"], "positions_angstrom": [[-3.972, 3.998, 15.635], [-3.995, 7.956, 15.617], [-0.012, 3.97, 15.62], [-1.959, 1.967, 15.445], [-1.891, 6.058, 16.61], [1.972, 2.02, 15.447], [-2.009, 1.956, 13.661], [-1.998, 5.971, 13.353], [-6.018, 5.966, 13.66], [-4.031, 2.012, 13.675], [-3.887, 5.983, 13.685], [0.015, 1.984, 13.541], [-1.978, 4.069, 13.684], [-5.947, 3.926, 13.678], [1.988, 3.991, 13.54], [-3.984, 3.983, 11.5], [-0.048, 0.039, 11.509], [0.039, 3.934, 11.509], [-2.018, 2.023, 11.491], [-1.99, 5.976, 11.545], [2.025, 1.963, 11.491], [-1.991, 1.991, 9.522], [-1.991, 5.974, 9.522], [1.991, 1.991, 9.522], [-3.982, 1.991, 9.522], [-3.982, 5.974, 9.522], [-0.0, 1.991, 9.522], [-1.991, 3.982, 9.522], [-5.974, 3.982, 9.522], [1.991, 3.982, 9.522], [-3.973, 3.991, 7.445], [-7.955, 3.991, 7.445], [0.009, 3.991, 7.445], [-2.004, 1.978, 7.501], [-2.004, 5.961, 7.501], [-5.986, 5.961, 7.501], [-1.915, 2.065, 5.63], [-1.915, 6.048, 5.63], [-5.898, 6.048, 5.63], [-0.102, 5.91, 5.5], [-4.084, 5.91, 5.5], [-0.102, 1.928, 5.5], [-2.054, 3.88, 5.5], [-6.037, 3.88, 5.5], [1.928, 3.88, 5.5], [-4.8, 9.094, 18.981], [-7.813, 12.05, 19.008], [-2.808, 11.08, 18.979], [-9.851, 10.052, 18.3], [-4.334, 6.567, 18.976], [-7.269, 9.57, 18.967], [-2.336, 8.613, 18.964], [-5.327, 11.536, 18.98], [-3.281, 7.539, 20.787], [-6.316, 10.57, 20.819], [-1.327, 9.563, 20.821], [-8.34, 8.617, 20.788], [-5.807, 8.077, 20.829], [-8.802, 11.06, 20.808], [-3.819, 10.073, 20.831], [-6.811, 13.05, 20.816], [-4.817, 9.07, 22.774], [-7.804, 12.057, 22.774], [-2.826, 11.061, 22.774], [-9.795, 10.066, 22.774], [-4.32, 6.581, 22.775], [-7.306, 9.568, 22.775], [-2.328, 8.572, 22.775], [-5.315, 11.559, 22.775], [-3.324, 7.577, 24.857], [-6.311, 10.564, 24.857], [-1.333, 9.568, 24.857], [-8.302, 8.572, 24.857], [-5.813, 8.075, 24.857], [-8.8, 11.061, 24.857], [-3.822, 10.066, 24.857], [-6.809, 13.053, 24.857]]}, "structure_relaxed_by_DFT": {"cell_angstrom": [[3.982, 3.982, 0.0], [-7.965, 3.982, 0.0], [0.0, 0.0, 30.357]], "elements": ["Ba", "Ba", "Ba", "O", "O", "O", "Ti", "Ti", "Ti", "O", "O", "O", "O", "O", "O", "Ba", "Ba", "Ba", "O", "O", "O", "Ti", "Ti", "Ti", "O", "O", "O", "O", "O", "O", "Ba", "Ba", "Ba", "O", "O", "O", "Ti", "Ti", "Ti", "O", "O", "O", "O", "O", "O", "Cr", "Cr", "Cr", "Cr", "Cr", "Cr", "Cr", "Cr", "Cr", "Cr", "Cr", "Cr", "Cr", "Cr", "Cr", "Cr", "Cr", "Cr", "Cr", "Cr", "Cr", "Cr", "Cr", "Cr", "Cr", "Cr", "Cr", "Cr", "Cr", "Cr", "Cr", "Cr"], "positions_angstrom": [[-3.965, 3.999, 15.585], [-3.981, 7.964, 15.571], [0.001, 3.98, 15.572], [-1.961, 1.983, 15.41], [-1.945, 6.007, 16.312], [1.989, 2.017, 15.41], [-2.0, 1.962, 13.616], [-1.993, 5.973, 13.357], [-6.007, 5.97, 13.617], [-4.014, 2.013, 13.604], [-3.895, 5.988, 13.613], [0.02, 1.994, 13.504], [-1.971, 4.062, 13.613], [-5.946, 3.942, 13.604], [1.999, 3.996, 13.504], [-3.979, 3.985, 11.499], [-0.036, 0.033, 11.503], [0.033, 3.946, 11.504], [-2.012, 2.022, 11.464], [-1.987, 5.977, 11.527], [2.025, 1.968, 11.465], [-1.991, 1.991, 9.522], [-1.991, 5.974, 9.522], [1.991, 1.991, 9.522], [-3.982, 1.991, 9.522], [-3.982, 5.974, 9.522], [0.0, 1.991, 9.522], [-1.991, 3.982, 9.522], [-5.974, 3.982, 9.522], [1.991, 3.982, 9.522], [-3.973, 3.991, 7.445], [-7.955, 3.991, 7.445], [0.009, 3.991, 7.445], [-2.004, 1.978, 7.501], [-2.004, 5.961, 7.501], [-5.986, 5.961, 7.501], [-1.915, 2.065, 5.63], [-1.915, 6.048, 5.63], [-5.898, 6.048, 5.63], [-0.102, 5.91, 5.5], [-4.084, 5.91, 5.5], [-0.102, 1.928, 5.5], [-2.054, 3.88, 5.5], [-6.037, 3.88, 5.5], [1.928, 3.88, 5.5], [-4.896, 9.027, 19.007], [-7.881, 12.01, 19.036], [-2.899, 11.012, 19.004], [-9.894, 10.002, 18.079], [-4.344, 6.51, 19.014], [-7.441, 9.551, 19.002], [-2.376, 8.468, 19.004], [-5.417, 11.566, 19.011], [-3.396, 7.537, 21.112], [-6.39, 10.53, 21.11], [-1.394, 9.517, 21.11], [-8.37, 8.528, 21.111], [-5.883, 8.034, 21.11], [-8.886, 11.003, 21.094], [-3.891, 10.024, 21.109], [-6.863, 13.026, 21.096], [-4.884, 9.03, 23.208], [-7.871, 12.017, 23.208], [-2.893, 11.021, 23.208], [-9.862, 10.026, 23.208], [-4.387, 6.541, 23.208], [-7.374, 9.528, 23.208], [-2.396, 8.532, 23.208], [-5.382, 11.519, 23.208], [-3.391, 7.537, 25.291], [-6.378, 10.523, 25.291], [-1.4, 9.528, 25.291], [-8.369, 8.532, 25.291], [-5.88, 8.034, 25.291], [-8.867, 11.021, 25.291], [-3.889, 10.026, 25.291], [-6.876, 13.012, 25.291]]}, "notes_on_the_results": {"warnings": ["This interface has reacted: the film has pulled 1 O out of place, breaking each one's shortest bond to the ceramic. So these works are not those of an intact interface.", "The first layer has been pulled out of shape. For 1 of its 8 Cr, the nearest atom of the film's other layers is 3.31 Å away, against 2.51 Å as it was laid. Parting the film just behind that layer wasn't calculated.", "The ceramic's top, from which the height is taken, is at its highest O, and 0.88 Å above the bare face's. Of the atoms in its outer 1 Å, 1 of 3 O has risen by 0.88 Å and 3 of 3 Ba have risen by 0.18 to 0.19 Å. The rest have kept their heights within 0.1 Å."]}, "run_times": ["search of a film's placings with PET-MAD (77 atoms): 87 s on 16 vCPUs (AMD EPYC).", "r²SCAN+rVV10 relaxation of a slab in our DFT code, 6 runs (32 to 77 atoms): 38 to 861 s each on 16 vCPUs (AMD EPYC, Intel Xeon).", "r²SCAN+rVV10 levels of a slab in our DFT code (77 atoms): 103 s on 16 vCPUs (AMD EPYC)."]}